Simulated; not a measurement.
{"formula": "Rb2O2H2SeCl4", "space_group": "Cmc2_1", "property": "a calculation that gave no result", "of": {"calculation": "Bader's analysis"}, "method": {"name": "Bader's analysis, for the crystal as relaxed in r²SCAN", "program": "dft"}, "notes": ["The remaining notes are on the crystal's structure and ground state.", "The gap in r²SCAN is typically 20 to 30% too narrow, by our tests."], "structure": {"cell": {"a": 10.445, "b": 9.981, "c": 9.229}, "sites": [["Rb", "8b", 0.2141, 0.2411, 0], ["O", "4a", 0, 0.04, 0.9975], ["O", "4a", 0, 0.4546, 0.9498], ["H", "4a", 0, 0.0035, 0.4041], ["H", "4a", 0, 0.0331, 0.5663], ["Se", "4a", 0, 0.4876, 0.7785], ["Cl", "4a", 0, 0.2421, 0.7017], ["Cl", "4a", 0, 0.2654, 0.2897], ["Cl", "8b", 0.2376, 0.4955, 0.7492]], "relaxed_in": "r²SCAN", "starting_structure": "a measured one from the Crystallography Open Database"}, "ground_state": {"method": "r²SCAN", "program": "dft", "energy_above_hull_meV_per_atom": 0, "magnetic_order": "none"}, "notes_on_the_results": {"notes": ["The DFT code has no result, since this run didn't finish."]}, "run_times": {"this_calculation": ["r²SCAN single point with Bader charges, stopped by an error, 3 runs (22 atoms, 96 k-points): 76 to 98 s each on 16 vCPUs (AMD EPYC), summing to 4.5 min."]}}